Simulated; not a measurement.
{"formula": "YAl7N8", "space_group": "Cm", "property": "point defect", "of": {"defect": "C on N's site", "site": ["N", "2a", 0.7011, 0, 0.0124]}, "method": {"name": "r²SCAN supercell at one k-point, searched from several starting structures in PBEsol, corrected for its size, and set against HSE06's band edges", "program": "VASP 6.6.1, with our DFT code for the band edges and the permittivity, and pydefect 0.10.1 for the correction", "known_error": "Twenty-four acceptors' levels were 0.26 eV from measured ones on average, and mostly too deep; formation energies were 0.5 eV off for Schottky and Frenkel pairs, nearly all in halides, and a like calculation of neutral oxygen vacancies was 0.8 eV off."}, "notes": ["The remaining notes are on the crystal's structure and ground state.", "The gap in r²SCAN is typically 20 to 30% too narrow, by our tests."], "caution": "Some of these results are doubtful; see the notes after them.", "structure": {"cell": {"a": 10.182, "b": 6.377, "c": 7.505, "beta": 132.21}, "sites": [["Y", "2a", 0, 0, 0], ["Al", "2a", 0.0957, 0, 0.6747], ["Al", "2a", 0.5066, 0, 0.017], ["Al", "2a", 0.5782, 0, 0.6701], ["Al", "4b", 0.2526, 0.2555, 0.5069], ["Al", "4b", 0.3453, 0.2474, 0.1841], ["N", "2a", 0.219, 0, 0.0078], ["N", "2a", 0.285, 0, 0.6752], ["N", "2a", 0.7011, 0, 0.0124], ["N", "2a", 0.7467, 0, 0.6391], ["N", "4b", 0.0348, 0.2706, 0.1953], ["N", "4b", 0.4445, 0.2547, 0.5126]], "relaxed_in": "r²SCAN", "starting_structure": "an ordered model of a disordered alloy, made by putting other elements into a structure from the Materials Project or the Crystallography Open Database and relaxing it with the learned potential PET-OMat"}, "values": {"host_band_gap_eV": 4.53, "stable_charges": [3, 1, 0, -1], "further_charges_may_be_stable": true, "transition_levels": [{"charges": "+3/+1", "above_valence_band_eV": 0.3, "below_conduction_band_eV": 4.23}, {"charges": "+1/0", "above_valence_band_eV": 0.92, "below_conduction_band_eV": 3.61}, {"charges": "0/-1", "above_valence_band_eV": 1.38, "below_conduction_band_eV": 3.15}], "formation_energy_with_fermi_level_at_valence_band_top_eV": {"+3": 0.13, "+2": 0.51, "+1": 0.72, "0": 1.65, "-1": 3.02}, "formation_energy_with_fermi_level_in_mid_gap_eV": 0.76, "growth_for_these_energies": {"favours_the_defect": "most", "chemical_potentials_from_elements_at_0_K_eV": {"C": 0.0, "N": -2.67}, "in_equilibrium_with": ["the phases into which the crystal would decompose, in its place", "elemental C", "solid AlN from the Materials Project", "solid YAl₃C₃ from the Materials Project"]}, "unpaired_electrons": {"+3": 0, "+1": 0, "0": 1, "-1": 0}, "capture_of_a_carrier": {"charge_before": 0, "captures": "electron", "zero_phonon_line_eV": 3.15, "relaxation_energy_eV": 0.79, "mean_phonon_energy_meV": 70, "huang_rhys_factor": 11.2, "classical_barrier_to_nonradiative_capture_eV": 1.78, "emission_peak_if_radiative_eV": 2.36, "emission_width_at_300_K_eV": 0.59}}, "ground_state": {"method": "r²SCAN", "program": "our DFT code", "energy_above_hull_meV_per_atom": 152, "magnetic_order": "none"}, "notes_on_the_results": {"notes": ["Charges from +3 to −1 were calculated, in a supercell of 64 atoms whose images lie 9.8 Å apart. There, at one mean-value k-point, away from Γ, VASP relaxed 18 defect structures with PBEsol, and then, with r²SCAN, the best at each charge that the defect held. A relaxation stops, often at its first step in the second functional, once it is predicted to gain under 4 meV more in the first or 8 meV in the second, and that gain is counted. One that runs out of steps may have up to 50 meV left. The size correction (after Kumagai and Oba) uses a static permittivity of 8.8 to 10.2 by axis. Of three sites it is on the one that is lowest at a charge of −1, by 0.39 and 1.02 eV in PBEsol. Its other charges were started only there, and on another site its levels may differ. Of the six sites that N has, only three were calculated.", "Aligned by the mean electrostatic potential, HSE06's valence-band top lies 0.70 eV below r²SCAN's, and its conduction-band bottom 0.02 eV above r²SCAN's, whose gap is 3.80 eV with the supercell's settings. Unless it is said below, a deep level stays put while those edges move, so its depth changes by that edge's shift.", "The level (+3/+1) takes more than one electron at once, but there the charge +2 lies 0.08 eV higher, so near that a negative U isn't shown.", "At a charge of −1, it has 4 Al at 1.98 to 2.02 Å and 1 Y at 2.88 Å, where N had 4 Al at 1.96 to 2.00 Å. At a charge of 0, with one unpaired electron and 48% of the atoms' spin on one C, it has 4 Al at 2.01 to 2.13 Å, where N had 4 Al at 1.96 to 2.00 Å. At a charge of +1, it has 3 Al at 2.00 Å and 1 Y at 2.92 Å, where N had 4 Al at 1.96 to 2.00 Å and 1 Y at 3.11 Å, and lies 0.3 Å off the site, and one Al atom has moved 0.7 Å away from the defect's site. At a charge of +3, it has 1 N at 1.37 Å and 1 Al at 1.94 Å, where N had 4 Al at 1.96 to 2.00 Å, and lies 1.0 Å off the site, and one N atom has moved 0.8 Å towards the defect's site.", "These energies put the crystal 152 meV per atom above its competing phases of other formulas, so it is taken as level with them, which narrows the chemical potentials' range or fixes them.", "At a charge of 0 the defect can capture an electron from the conduction-band bottom, which frees 3.15 eV. The atoms then move, by 1.6 amu^½ Å in mass-weighted distance, and give 0.79 eV to phonons, so the emission peaks at 2.36 eV. Of that relaxation, 0.25 eV is the correction for the cell's size, mostly for the ions' polarisation beyond it. The motion and its forces are only those within the cell. By the forces that set off that motion, the phonons' mean energy is 70 meV, and so the Huang–Rhys factor is 11. That makes the band 0.55 eV wide at half its height in the cold, and 0.59 eV at 300 K. The two states' parabolas cross 1.8 eV up, which is the classical barrier to capture without light. Any error in HSE06's gap passes into these energies. Stiff modes rule the phonons' mean energy, so the Huang–Rhys factor is a lower bound. In our tests in GaN, this method's emission peaks were 0.15 to 0.9 eV too low.", "That near the valence-band top, and at so high a charge, (+3/+1) may not lie in the gap at all, given the error of the correction for the cell's size.", "N₂ is taken as no richer than at 1000 K and 1 bar, and all else is at 0 K. With the Fermi level less than 1.50 eV below the conduction-band bottom its energy is below zero, so it would form until it had pushed the Fermi level back. No growth is in equilibrium with so unstable a crystal. Its own atoms' chemical potentials are on average 0.15 eV higher than those that are used, and one element's may be several times that, which would shift the formation energies, but not the levels.", "The size correction reaches 1.6 eV, so the energy at a charge of +3 is less sure. The level (+3/+1) lies inside r²SCAN's own valence band, and would leave the gap if it moved with that edge to HSE06's. By this method, the last hole at a charge of +3 is bound hardly more deeply, if at all, than one that traps itself in the perfect crystal, which gains 0.49 eV with its self-interaction avoided. So it may belong or pass to the host, and that charge may not be stable. Only the nearest neighbours are listed, so longer bonds may be left out. HSE06 often makes so wide a gap too narrow, by a few tenths of an eV or, in the widest, by over 2 eV, so levels may lie further from one edge or both than is given, and one just inside the true gap may be missed. The edges' error also passes into the formation energies of charged states, and of those with a shallow or localised carrier."]}, "run_times": {"this_property": ["Our DFT code, r²SCAN single point (16 atoms, 45 k-points): 6 s on 4 vCPUs (AMD EPYC).", "Our DFT code, HSE06 single point with band energies (16 atoms, 3×3×3 k-mesh, bands at 1 k-point): 25 s on 16 vCPUs (AMD EPYC).", "Our DFT code, r²SCAN single point with band energies (16 atoms, 108 k-points, bands at 4 k-points): 12 s on 4 vCPUs (AMD EPYC).", "Our DFT code, r²SCAN DFPT Γ-point phonons, permittivity and Born charges with their ground state (16 atoms, 45 k-points, 45-point k-mesh for the density and further k-points of its own for the field's response): 26 s on 16 vCPUs (AMD EPYC).", "pydefect, finite-size charge corrections, 27 runs: 2 to 3 s each on 4 vCPUs (AMD EPYC), summing to 58 s.", "Its runs, timed or not, include those on the perfect crystal, and any on an element, but not those behind its hull of competing phases."]}}